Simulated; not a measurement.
{"formula": "Pr3Os", "space_group": "Pnma", "property": "plasma frequency and Fermi velocity", "method": {"name": "r²SCAN", "program": "Our DFT code and BoltzTraP2 26.3.1", "known_error": "In our tests on 28 metals, its plasma frequencies missed the measured ones by 13% in the median and were mostly too high, most of all in the magnets Fe and FeSn, at 1.7 and 2.6 times the measured."}, "notes": ["BoltzTraP2 interpolated the bands from 3588 irreducible k-points. The sums over the Fermi surface are at 300 K, without spin–orbit coupling. The plasma frequency is Drude's, unscreened. All electrons are taken to have one mean free path λ, which isn't calculated. Correlations that make electrons heavier are left out.", "The remaining notes are on the crystal's structure and ground state.", "Pr is calculated as trivalent, with its 4f electrons held in the core, so their moment and levels are left out. Its PAW file is pslibrary's, regenerated with an added f projector that was set by agreement with VASP.", "The ground state's values with spin–orbit coupling are our DFT code's without it, plus the changes that VASP finds in r²SCAN, since our DFT code can't add it with our PAW files that hold 4f electrons in the core."], "structure": {"cell": {"a": 7.507, "b": 9.763, "c": 6.646}, "sites": [["Pr", "4c", 0.0482, 0.25, 0.1411], ["Pr", "8d", 0.1726, 0.0678, 0.6736], ["Os", "4c", 0.3891, 0.25, 0.9541]], "relaxed_in": "r²SCAN", "starting_structure": "a calculated one from the Materials Project"}, "values": {"plasma_frequency_eV": 1.97, "rms_fermi_velocity_1e5_m_per_s": 2.23, "resistivity_times_mean_free_path_1e-16_ohm_m2": 31.2, "lowest_plasma_frequency_eV": 1.75, "highest_plasma_frequency_eV": 2.26, "resistivity_times_mean_free_path_along_best_axis_1e-16_ohm_m2": 24.4, "resistivity_times_mean_free_path_along_worst_axis_1e-16_ohm_m2": 37.6}, "ground_state": {"method": "r²SCAN", "program": "our DFT code", "energy_above_hull_meV_per_atom": 6, "magnetic_order_without_4f_moments": "none"}, "notes_on_the_results": {"notes": ["The plasma frequency is 2.26 eV along a, 1.84 along c and 1.75 along b, with a root mean square of 1.97. On their own k-mesh, these sums have 0.90 states per eV and atom at the Fermi level.", "The resistivity times λ is 24.4 × 10⁻¹⁶ Ω m² along a, 34.9 along c and 37.6 along b, with a harmonic mean of 31.2."]}, "run_times": {"this_property": ["Our DFT code, r²SCAN single point with band energies, 15 runs (16 atoms, 96 k-points): from 14 s (bands at 36 k-points) to 96 s (bands at 897 k-points) on 16 vCPUs, summing to 14 min.", "BoltzTraP2, band interpolation and Boltzmann transport, 5 runs (16 atoms, 12 bands): from 2 s (200 irreducible k-points) to 12 s (1,365 irreducible k-points) on 4 vCPUs (AMD EPYC), summing to 24 s.", "BoltzTraP2, band interpolation and Boltzmann transport (16 atoms, 12 bands, 3,588 irreducible k-points): 50 s on 32 vCPUs (AMD EPYC).", "Together these used 4.3 vCPU-hours."]}}